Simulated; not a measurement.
{"formula": "ZrTiN2", "space_group": "P4/mmm", "property": "relaxed structure and formation energy", "method": {"name": "r²SCAN", "program": "dft", "known_error": "On compounds other than oxides and halides in our tests, it missed measured formation enthalpies by 0.06 eV per atom and volumes by 1.6% on average. Its competing phases and elements may have used one too. Put on one zero, their energies agreed within 0.13 meV per atom in nine of ten, but about one magnetic run in fifty ended in another state."}, "notes": ["A learned potential took the relaxation's first steps, and DFT finished it. No distortion of lower symmetry was looked for, except any that an order of spins or orbitals brings, so the crystal may be unstable against one.", "The hull is built from a list of measured and predicted phases of these elements, in the same method. Most of those were relaxed by a learned potential and then loosely by DFT, which in a few left the potential's cell as it was.", "In our tests the cohesive energies of 22 transition metals missed by 0.4 eV per atom on average, and a compound carries its elements' errors in proportion.", "The states at the Fermi level are averaged over about 0.1 eV.", "A label such as N1 counts that element's sites, in the structure's order.", "The formation energy is relative to ω-Zr (lower in r²SCAN than its usual form), ω-Ti (lower in r²SCAN than its usual form) and N₂ molecules.", "The relaxed crystal is itself among the listed phases, one from the Materials Project."], "structure": {"cell": {"a": 3.141, "c": 4.427}, "sites": [["Zr", "1a", 0, 0, 0], ["Ti", "1d", 0.5, 0.5, 0.5], ["N", "1b", 0, 0, 0.5], ["N", "1c", 0.5, 0.5, 0]], "relaxed_in": "r²SCAN", "before_relaxation": {"source": "an ordered model of a disordered alloy, made by putting other elements into a structure from the Materials Project or the Crystallography Open Database and relaxing it with the learned potential PET-OMat", "space_group": "P4/mmm", "cell": {"a": 3.15, "c": 4.445}, "sites": [["Zr", "1a", 0, 0, 0], ["Ti", "1d", 0.5, 0.5, 0.5], ["N", "1b", 0, 0, 0.5], ["N", "1c", 0.5, 0.5, 0]]}}, "values": {"formation_energy_eV_per_atom": -1.86, "energy_above_hull_meV_per_atom": 87, "cohesive_energy_eV_per_atom": 6.85, "band_gap_eV": 0.0, "states_at_fermi_level_per_eV_per_atom": 0.41, "unenhanced_sommerfeld_coefficient_mJ_per_K2_per_mol_of_atoms": 0.97, "density_g_per_cm3": 6.35, "volume_Å3_per_atom": 10.92, "magnetic_order": "none", "dimensions_of_bonding": 3, "is_polar": false, "nearest_neighbours_Å": {"Ti–N": 2.21, "Zr–N": 2.21}, "neighbours": {"Zr": "6 N (2 at 2.21 and 4 at 2.22 Å), 8 Ti at 3.14 Å and 4 Zr at 3.14 Å [ZrN₆ octahedron]", "Ti": "6 N (2 at 2.21 and 4 at 2.22 Å), 8 Zr at 3.14 Å and 4 Ti at 3.14 Å [TiN₆ octahedron]", "N1": "2 Zr at 2.21 Å and 4 Ti at 2.22 Å", "N2": "2 Ti at 2.21 Å and 4 Zr at 2.22 Å"}, "lowest_mixture_of_other_formulas": [{"formula": "TiN", "space_group": "Fm-3m", "share_of_atoms": 0.5, "formation_energy_eV_per_atom": -1.943, "structure_is_from": "the Materials Project"}, {"formula": "ZrN", "space_group": "P6_3/mmc", "share_of_atoms": 0.5, "formation_energy_eV_per_atom": -1.953, "structure_is_from": "our own calculations"}], "energy_above_that_mixture_meV_per_atom": 87}, "notes_on_the_results": {"notes": ["Another structure of this formula, one from the Materials Project in space group R-3m, lies 27 meV per atom below the crystal. That structure has a formation energy of −1.888 eV per atom and 10.8 Å³ per atom, and is listed with 4 atoms in its primitive cell. On its own mesh of k-points, that structure's gap is zero in r²SCAN.", "The ZrN in the mixture lies 16 meV per atom below a measured form, which is in space group Fm-3m (COD 1538058).", "No lower state came from starting with parallel or opposed spins."]}, "run_times": {"relaxation_and_ground_state": ["The learned potential PET-MAD, first guess at the structure, which DFT may not use (4 atoms): 12 s on 4 vCPUs (Intel Xeon).", "r²SCAN single point, 12 runs: from 3 s (4 atoms, 245 k-points, spin-polarised) to 18 s (8 atoms, 360 k-points, spin-polarised, light settings) on 4 vCPUs, summing to 95 s.", "r²SCAN relaxation, 2 runs (4 atoms): 13 s (864 k-points, 5 steps) and 18 s (4,840 k-points, 4 steps) on 4 vCPUs (Intel Xeon).", "r²SCAN single point with band energies (4 atoms, 972 k-points, bands at 414 k-points): 8 s on 4 vCPUs (Intel Xeon 6975P-C).", "Together these used 9.7 vCPU-minutes."]}}